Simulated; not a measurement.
{"formula": "BaCuCrSe3", "space_group": "Cmcm", "property": "relaxed structure and formation energy", "method": {"name": "r²SCAN", "program": "dft", "known_error": "On magnetic metals in our tests, it missed measured formation enthalpies by 0.08 eV per atom and volumes by 2% on average. Its competing phases and elements may have used any of our builds. Put on one zero, their energies agreed within 0.13 meV per atom in nine of ten, but about one magnetic run in fifty ended in another state."}, "notes": ["A learned potential took the relaxation's first steps, and DFT finished it. No distortion of lower symmetry was looked for, except any that an order of spins or orbitals brings, so the crystal may be unstable against one.", "The hull is built from a list of measured and predicted phases of these elements, in the same method. Most of those were relaxed by a learned potential and then loosely by DFT, which in a few left the potential's cell as it was.", "In our tests the cohesive energies of 22 transition metals missed by 0.4 eV per atom on average, and a compound carries its elements' errors in proportion.", "A label such as Se1 counts that element's sites, in the structure's order.", "The formation energy is relative to bcc Ba, fcc Cu, antiferromagnetic bcc Cr and trigonal Se.", "Our list of phases has no other structure of this formula, so none was compared.", "r²SCAN can give a metal moments that are too large, or that the real one lacks, and can choose the wrong order."], "caution": "Some of these results are doubtful; see the notes after them.", "structure": {"cell": {"a": 4.003, "b": 13.635, "c": 10.025}, "sites": [["Ba", "4c", 0, 0.2474, 0.25], ["Cu", "4c", 0, 0.5339, 0.25], ["Cr", "4a", 0, 0, 0], ["Se", "4c", 0, 0.9362, 0.25], ["Se", "8f", 0, 0.377, 0.5433]], "relaxed_in": "r²SCAN", "before_relaxation": {"source": "a calculated one from the Open Quantum Materials Database", "space_group": "Cmcm", "cell": {"a": 4.014, "b": 13.709, "c": 10.001}, "sites": [["Ba", "4c", 0, 0.2447, 0.25], ["Cu", "4c", 0, 0.5338, 0.25], ["Cr", "4a", 0, 0, 0], ["Se", "4c", 0, 0.9348, 0.25], ["Se", "8f", 0, 0.3783, 0.5404]]}}, "values": {"formation_energy_eV_per_atom": -1.173, "energy_above_hull_meV_per_atom": 37, "cohesive_energy_eV_per_atom": 4.01, "band_gap_eV": 0.0, "states_at_fermi_level_per_eV_per_atom": 0.07, "unenhanced_sommerfeld_coefficient_mJ_per_K2_per_mol_of_atoms": 0.18, "density_g_per_cm3": 5.95, "volume_Å3_per_atom": 22.8, "magnetic_order": "ferromagnetic", "kind_of_order_is_decided_in_this_method": false, "net_moment_μB_per_formula_unit": 3.0, "dimensions_of_bonding": 3, "is_polar": false, "nearest_neighbours_Å": {"Cu–Se": 2.4, "Cr–Se": 2.65, "Ba–Se": 3.26}, "neighbours": {"Ba": "8 Se (2 at 3.26, 4 at 3.34 and 2 at 3.43 Å) [1 more Se at 4.24 Å]", "Cu": "4 Se at 2.40 Å [CuSe₄ tetrahedron, angles 106 to 119°]", "Cr": "6 Se at 2.65 Å [CrSe₆ octahedron, angles 82 to 98°]", "Se1": "2 Cu at 2.40 Å (113° apart), 2 Cr at 2.65 Å and 2 Ba at 3.26 Å", "Se2": "1 Cu at 2.40 Å, 2 Cr at 2.65 Å and 3 Ba (2 at 3.34 and 1 at 3.43 Å)"}, "shortest_distances_of_other_pairs_Å": {"Cu–Cr": 3.24, "Ba–Cu": 3.53}, "lowest_mixture_of_other_formulas": [{"formula": "CuCr2Se4", "space_group": "Fd-3m", "share_of_atoms": 0.583, "formation_energy_eV_per_atom": -0.709, "structure_is_from": "the Materials Project"}, {"formula": "BaSe", "space_group": "Fm-3m", "share_of_atoms": 0.333, "formation_energy_eV_per_atom": -2.389, "structure_is_from": "the Materials Project"}, {"formula": "Cu", "share_of_atoms": 0.083}], "energy_above_that_mixture_meV_per_atom": 37}, "notes_on_the_results": {"notes": ["The states at the Fermi level are averaged over about 0.1 eV. Its bands overlap so little that this average may be what gives it most of them, so they and the Sommerfeld coefficient are only rough.", "Through its 8 Se, Ba shares faces with 2 Ba, edges with 4 Ba, 3 Cu and 6 Cr, and corners with 4 Cu and 4 Cr. Through its 4 Se, Cu shares edges with 3 Ba and 4 Cr, and corners with 4 Ba and 2 Cu (Cu–Se–Cu 113°). Through its 6 Se, Cr shares edges with 6 Ba, 4 Cu and 2 Cr, and corners with 4 Ba and 2 Cr (Cr–Se–Cr 142°).", "The magnetic order is undecided, since the lowest states are too close to rank with confidence.", "It has no gap, as the valence and conduction bands overlap, by at least 0.12 eV.", "Its bands, in r²SCAN, touch or overlap only slightly, and that functional can close a real gap."]}, "run_times": {"relaxation_and_ground_state": ["The learned potential PET-OMat, first guess at the structure, which DFT may not use (12 atoms): 9 s on 4 vCPUs (AMD EPYC).", "r²SCAN single point (12 atoms, 48 k-points, spin-polarised): 17 s on 4 vCPUs (AMD EPYC).", "r²SCAN single point, 12 runs (spin-polarised): from 11 s (12 atoms, 160 k-points, light settings) to 62 s (24 atoms, 160 k-points) on 16 vCPUs (AMD EPYC), summing to 6.0 min.", "r²SCAN relaxation (12 atoms, 144 k-points, spin-polarised, 6 steps): 21 s on 16 vCPUs (AMD EPYC).", "r²SCAN single point with band energies, 4 runs (12 atoms, 320 k-points, spin-polarised): from 22 s (bands at 4 k-points) to 42 s (bands at 160 k-points) on 16 vCPUs (AMD EPYC), summing to 1.9 min.", "Together these used 2.2 vCPU-hours."]}}